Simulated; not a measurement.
{"formula": "CoFe2O4", "space_group": "Imma", "property": "the elastic constants, and the bulk, shear and Young's moduli", "method": {"name": "small strains, starting from the crystal as relaxed in revPBE+D3", "program": "our DFT code", "run_in": "revPBE+D3", "as_run": ["Our DFT code strained the relaxed crystal, in revPBE+D3."], "by_quantity": ["elastic constant C₁₁, elastic constant C₁₂, elastic constant C₁₃, elastic constant C₃₃, elastic constant C₄₄, elastic constant C₆₆: revPBE+D3; in the model cell's axes, which needn't be the real crystal's"], "in_general": "The cell is strained slightly along each independent direction, its atoms are relaxed, and the elastic constants are read from the stresses, in the ground state's own method and magnetic order. The moduli are Hill's means for a dense polycrystal at 0 K. They say how a perfect crystal gives at first, and nothing of when it yields or breaks. Our DFT code, VASP or ABINIT gives the forces and stresses, and our own scripts fit the constants to them. Outside our DFT code they also relax the atoms, and they correct VASP's stress for its cutoff.", "caveats": ["The ground state's runs didn't search the filling of the open d or f shell, so a state of lower energy, perhaps with a gap, may have been missed.", "The real crystal is a cubic spinel that is mostly inverse, with Co and Fe mixed on the octahedral sites. This is an ordered model of the wholly inverse one, in Imma, whose a and b axes lie at 45° to the cube's."]}, "notes": ["Our DFT code strained the relaxed crystal, in revPBE+D3."], "caution": "Some of these results are doubtful; see the notes after them.", "structure": {"cell": {"a": 5.92, "b": 5.815, "c": 8.344}, "sites": [["Co", "4a", 0, 0, 0], ["Fe", "4c", 0.25, 0.25, 0.25], ["Fe", "4e", 0, 0.25, 0.6219], ["O", "8h", 0, 0.0105, 0.2479], ["O", "8i", 0.2413, 0.25, 0.0055]], "relaxed_in": "revPBE+D3", "starting_structure": "a guess, made by putting its elements into the structure of NiFe2O4 from the Materials Project"}, "values": {"bulk_modulus_in_GPa": 172, "shear_modulus_in_GPa": 56, "Young's_modulus_in_GPa": 152}, "notes_on_the_results": {"notes": ["Elastic constants in GPa (atoms relaxed under strains of about 2%, x along a and y in the plane of a and b): C₁₁ = 272, C₁₂ = 121, C₁₃ = 139, C₂₂ = 255, C₂₃ = 138, C₃₃ = 229, C₄₄ = 57.2, C₅₅ = 63.3, C₆₆ = 45.4.", "A polycrystal, by Hill's mean: bulk modulus 172 GPa, shear modulus 56.2 GPa, Young's modulus 152 GPa, Poisson's ratio 0.35."], "on_the_method": {"caveats": ["D3's coefficients change steeply with this crystal's size, which may have given it a false cell, energy, modulus or magnetic order."]}}, "run_times": {"this_calculation": ["Our DFT code, revPBE+D3 relaxation in a fixed cell for the elastic constants, 7 runs (14 atoms, 12×12×12 k-mesh, spin-polarised): from 57 s (2 steps) to 10 min (5 steps) on 16 vCPUs, summing to 39 min."]}}